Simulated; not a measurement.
{"formula": "Mg15Hf", "space_group": "P-6m2", "property": "electric field gradients and quadrupole couplings", "method": {"name": "r²SCAN", "program": "dft", "known_error": "In our tests on 74 crystals, 83 quadrupole couplings of various elements lay typically 10% from the measured ones, and within 25% four times in five, though small ones can be far off."}, "notes": ["The gradients are for atoms at rest. Vzz is the tensor's principal value of largest size. A coupling is the size of eQVzz/h, for the isotope's tabulated quadrupole moment Q (Stone, IAEA, INDC(NDS)-0833, 2021). A site's number counts its element's sites in the structure's order.", "Spin–orbit coupling is left out, which can move the gradients at and beside Hf. In our tests it moved some heavy elements' by next to nothing, and Bi's in Bi₂Se₃ by over half."], "caution": "Some of these results are doubtful; see the notes after them.", "values": {"sites": {"Mg1": {"Vzz_1e21_V_per_m2": 0.4, "asymmetry": 0.0, "Vzz_axis": "along c", "isotope": "25Mg", "quadrupole_coupling_size_MHz": 1.9, "highest_NQR_line_MHz": 0.571}, "Mg2": {"Vzz_1e21_V_per_m2": -0.15, "asymmetry": 0.0, "Vzz_axis": "along c", "isotope": "25Mg", "quadrupole_coupling_size_MHz": 0.737, "highest_NQR_line_MHz": 0.221}, "Mg3": {"Vzz_1e21_V_per_m2": 0.27, "asymmetry": 0.04, "Vzz_axis": "at right angles to c", "isotope": "25Mg", "quadrupole_coupling_size_MHz": 1.28, "highest_NQR_line_MHz": 0.384}, "Mg4": {"Vzz_1e21_V_per_m2": -1.69, "asymmetry": 0.03, "Vzz_axis": "at right angles to c (towards a neighbouring Hf)", "isotope": "25Mg", "quadrupole_coupling_size_MHz": 8.11, "highest_NQR_line_MHz": 2.43}, "Mg5": {"Vzz_1e21_V_per_m2": -0.65, "asymmetry": 0.31, "Vzz_axis": "towards a neighbouring Hf", "isotope": "25Mg", "quadrupole_coupling_size_MHz": 3.15, "highest_NQR_line_MHz": 0.929}, "Hf": {"Vzz_1e21_V_per_m2": 4.51, "asymmetry": 0.0, "isotope": "177Hf", "quadrupole_coupling_size_MHz": 367, "highest_NQR_line_MHz": 78.7}}}, "structure": {"cell": {"a": 6.383, "c": 10.16}, "sites": [["Mg", "1a", 0, 0, 0], ["Mg", "2h", "1/3", "2/3", 0.2548], ["Mg", "3j", 0.4994, 0.5006, 0], ["Mg", "3k", 0.5033, 0.4967, 0.5], ["Mg", "6n", 0.8363, 0.1637, 0.2521], ["Hf", "1b", 0, 0, 0.5]], "relaxed_in": "r²SCAN", "starting_structure": "a calculated one from the Alexandria database"}, "ground_state": {"method": "r²SCAN", "program": "dft", "energy_above_hull_meV_per_atom": 44, "magnetic_order": "none"}, "notes_on_the_results": {"notes": ["At Mg1, a coarser mesh of k-points changes the gradient by 6%.", "At Mg2, a coarser mesh of k-points changes the gradient by 18%.", "At Mg3, a coarser mesh of k-points changes the gradient by 6%.", "At Hf, a coarser mesh of k-points may change the gradient by up to a quarter, or by 0.04 × 10²¹ V/m² where it is small."]}, "run_times": {"this_property": ["r²SCAN single point with electric field gradients (16 atoms, 700 k-points): 19 s on 16 vCPUs (AMD EPYC).", "r²SCAN single point with electric field gradients (16 atoms, 320 k-points): 33 s on 4 vCPUs (AMD EPYC).", "Together these used 7.3 vCPU-minutes."]}}